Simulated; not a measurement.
{"step": "the O vacancy + H₂ → 2 H on its cations", "site": "a vacancy of O", "place": "1.1 Å into the amorphous HfO₂ from interface 1, the upper (001) face of Si under HfO₂", "stack": "HfO₂ on Si(001)", "series": ["the reactions of one O vacancy (at O109, a vacancy of O) in a stack of HfO₂ on Si(001), by the reagent", "the step the O vacancy + H₂ → 2 H on its cations, at the O vacancy of amorphous HfO₂ in a stack of HfO₂ on Si(001), by its depth at interface 1, the upper (001) face of Si under HfO₂"], "model": "The clean cell has 237 atoms and is 10.9 × 10.9 Å in the plane. It repeats 17 Å of Si and 14 Å of amorphous HfO₂, with no vacuum. The cell is a periodic stack of 17 Å of Si(001), at its own r²SCAN lattice in the plane, and 14 Å of amorphous HfO₂, of about 10.0 g/cm³. The channel's two faces have 24 Si–O and 4 Si–H bonds, and 2 Si–Si between their own atoms. The film has just enough oxygen to close every shell. The learned potentials NEP89 and PET-MAD melted the film and cooled it over about 160 ps, with restraints that kept the faces' chosen bonds, the layers and a small dipole, and kept it from crystallising. It was chosen from several such quenches for a clean gap and a weak field in the channel, in r²SCAN. r²SCAN made and undid 24 defects in it, to let it settle, and relaxed its atoms and its period. A real interface has many local structures, and this is only one model.", "method": "Plane-wave PAW DFT in our DFT code, with waves that fade out about a cutoff of 510 eV and end at 561, the one k-point (¼, ¼, ¼) and 0.01 eV of Gaussian smearing. A model of springs sketched routes for this step, with its possible partners and the sides from which they meet. PET-MAD and another learned potential followed those, and proposed 5 routes. The meta-GGA r²SCAN took a single point at each one's top, and relaxed the ends of each, with all atoms free in a fixed lattice. It ran a climbing-image nudged elastic band of five inner images on 2 of them, and the one with about the lowest top is given, with a preference for the named bonds and for low ends. The screened hybrid HSE06 then relaxed that route's ends and band again. The values in the double range-separated hybrid HISS are single points on HSE06's structures. The values in r²SCAN+rVV10 and the GGA RPBE are single points on r²SCAN's structures. The periodic images of each stage's fitted dipole are removed by this study's own model of layered dielectrics. Every functional's start, top and end were solved with a search for lower electronic states. This is one step at one site of one model, and another mechanism can be lower. The energies have no vibrations, tunnelling or temperature.", "known_errors": "Against 10 measured activation energies of H₂'s reaction with dangling bonds and of the H's loss, with zero-point terms, HSE06 was 0.35 eV off on average (16% of their size). That missed our marks, but beat predicting no change between like cases. The others' mean misses were: HISS 0.36 eV (17%), r²SCAN 0.39 eV (18%). At the Si and Ge of a channel, its barriers counted from H₂ in the gas were on average 0.33 eV too low (21%), and its energies to free an H atom 0.48 eV too high (18%). Some of the measured barriers count from H₂ dissolved in the oxide, which could move that first error by 0.1 eV (6%) either way. Those are all in Si, SiGe, SiC or SiO₂, and no other material's, passivant's or step's energy was checked. In 162 cases drawn at random, a wider search from another seed found a top over 0.1 eV lower in r²SCAN for 11, by up to 1.05 eV (65% of its barrier). In 124 cases, VASP's r²SCAN barrier on the same structures differed by 0.01 eV on average (0.9%). A site alone was relaxed once from the clean stack's structure, with no search for lower forms. ", "notes": ["In HSE06 and r²SCAN the step between the relaxed ends differs from its name, as Si98–H239 also forms.", "In HSE06 the program warned that an end may lie above its minimum, which would make the barrier from it too low.", "In HSE06 the path passes a well of at least 0.47 eV, so it is more than one step, and only one of its tops was climbed.", "In HSE06 the path dips at least 0.07 eV under its end on that side of the top, so the barrier from that dip is higher.", "In r²SCAN the path passes a well of at least 0.38 eV, so it is more than one step, and only one of its tops was climbed.", "In r²SCAN another route's start, with the reactants placed otherwise, lies 0.06 eV under this one's, so the barrier from there is that much higher.", "The two paths differ in whether Hf224–H238 changes, so some of the functionals' spread may come from that."], "conventions": "The reaction energy is the end's less the start's. Each is this route's own local minimum, with the reactants or the products side by side, and their lowest form can lie well under it. Atoms keep their numbers in the clean stack, but for added ones and the site's own H, which follow those, and z runs across the layers. Each near atom is given in one periodic image, so a bond may cross the cell's edge. An IAO charge is an atom's charge in our DFT code's intrinsic atomic orbitals.", "bonds_in_HSE06": {"broken": ["H238–H239"], "formed": ["Si98–H238", "Si98–H239", "Hf138–H238", "Hf141–H238", "Hf141–H239"]}, "barrier_eV": {"HSE06": 0.61, "HISS": 0.7, "r²SCAN": 0.54, "r²SCAN+rVV10": 0.55, "RPBE": 0.57}, "reverse_barrier_eV": {"HSE06": 1.06, "HISS": 1.16, "r²SCAN": 1.03, "r²SCAN+rVV10": 1.02, "RPBE": 0.99}, "reaction_energy_eV": {"HSE06": -0.44, "HISS": -0.47, "r²SCAN": -0.5, "r²SCAN+rVV10": -0.47, "RPBE": -0.41}, "eV over the neutral site alone and H₂ in the gas": {"start": {"HSE06": 0.45, "HISS": 0.41, "r²SCAN": 0.4, "r²SCAN+rVV10": 0.3, "RPBE": 0.76}, "top": {"HSE06": 1.06, "HISS": 1.11, "r²SCAN": 0.94, "r²SCAN+rVV10": 0.85, "RPBE": 1.33}, "end": {"HSE06": 0.01, "HISS": -0.05, "r²SCAN": -0.09, "r²SCAN+rVV10": -0.17, "RPBE": 0.34}}, "agreement_of_the_functionals": {"spread_of_the_barrier": "0.16 eV, or 26% of HSE06's barrier", "all_give_the_reaction_energy_one_sign": true}, "paths": {"HSE06": {"distance_along_it_angstrom": [0.0, 0.99, 2.06, 3.42, 5.31, 6.91, 8.52], "uncorrected_energy_eV": [0.0, 0.01, 0.15, 0.61, -0.52, -0.05, -0.45], "lengths_angstrom": {"Si98–H238": [3.43, 2.84, 2.41, 1.84, 1.52, 1.55, 1.63], "Si98–H239": [3.12, 3.54, 3.1, 2.75, 2.94, 2.43, 1.67], "Hf138–H238": [4.98, 4.58, 3.93, 3.28, 3.42, 2.85, 2.19], "Hf141–H238": [3.07, 3.13, 2.65, 2.14, 2.25, 2.22, 2.1], "Hf141–H239": [3.43, 3.34, 2.8, 2.18, 2.02, 2.0, 2.12], "H238–H239": [0.75, 0.75, 0.76, 0.94, 2.16, 2.17, 2.0]}}, "r²SCAN": {"distance_along_it_angstrom": [0.0, 0.89, 2.1, 3.32, 4.81, 6.06, 7.49], "uncorrected_energy_eV": [0.0, 0.03, 0.17, 0.53, -0.42, -0.04, -0.5], "lengths_angstrom": {"Si98–H238": [3.41, 2.87, 2.36, 1.85, 1.52, 1.56, 1.63], "Si98–H239": [3.16, 3.6, 3.07, 2.75, 2.91, 2.23, 1.67], "Hf138–H238": [4.92, 4.52, 3.86, 3.28, 3.24, 2.76, 2.18], "Hf141–H238": [3.04, 3.06, 2.58, 2.14, 2.21, 2.18, 2.08], "Hf141–H239": [3.45, 3.46, 2.75, 2.2, 2.03, 2.0, 2.12], "Hf224–H238": [2.47, 2.55, 2.66, 3.0, 4.08, 4.34, 3.94], "H238–H239": [0.75, 0.75, 0.76, 0.94, 2.11, 2.14, 2.0]}}}, "hydrogen's_vibrations_in_r²SCAN": {"moving_atoms_with_all_others_held": ["H238", "H239"], "harmonic_modes_per_cm": {"start": [285, 389, 455, 565, 729, 4200], "top": ["226i", 608, 920, 1028, 1378, 1831], "end": [408, 684, 1051, 1339, 1548, 1697], "H₂ in the gas": [4437]}, "zero_point_energy_to_add_eV": {"barrier": {"H": -0.053, "D": -0.038}, "top_over_H₂_in_the_gas": {"H": 0.08, "D": 0.06}, "reverse_barrier": {"H": -0.06, "D": -0.042}, "reaction_energy": {"H": 0.006, "D": 0.005}}}, "rates": {"about": "Estimates as (kT/h) exp(−barrier/kT), with any zero-point term above, and with no entropy or tunnelling. They are for atoms that already lie as at that end, so the supply of a reactant isn't in them. A barrier under 0.15 eV has none, nor has a path with no top between its ends, or an end that is held or that lies over a dip. The isotope ratio is from the harmonic partition functions of the modes above. An error of 0.1 eV is a factor of 18 at 125 °C, and of 6 at 400 °C.", "forward at 125 °C": {"log10_per_second": {"HSE06": 5.9, "HISS": 4.7, "r²SCAN": 6.8, "r²SCAN+rVV10": 6.6, "RPBE": 6.4}, "spread_in_decades": 2.1, "rate_over_that_with_D_for_every_moving_H": 2.6}, "forward at 400 °C": {"log10_per_second": {"HSE06": 9.0, "HISS": 8.3, "r²SCAN": 9.5, "r²SCAN+rVV10": 9.4, "RPBE": 9.3}, "spread_in_decades": 1.2, "rate_over_that_with_D_for_every_moving_H": 2.2}, "reverse at 125 °C": {"log10_per_second": {"HSE06": 0.3, "HISS": -1.0, "r²SCAN": 0.6, "r²SCAN+rVV10": 0.8, "RPBE": 1.1}, "spread_in_decades": 2.1, "rate_over_that_with_D_for_every_moving_H": 1.9}, "reverse at 400 °C": {"log10_per_second": {"HSE06": 5.7, "HISS": 4.9, "r²SCAN": 5.9, "r²SCAN+rVV10": 6.0, "RPBE": 6.2}, "spread_in_decades": 1.3, "rate_over_that_with_D_for_every_moving_H": 1.6}}, "electrons_in_HSE06": {"gap of Si, eV": 1.13, "start": {"iao_charges": {"H238": 0.03, "H239": 0.0, "Si98": 0.16, "Hf141": 1.46, "Hf138": 1.49}}, "top": {"iao_charges": {"H238": 0.01, "H239": -0.14, "Si98": 0.35, "Hf141": 1.42, "Hf138": 1.49}}, "end": {"iao_charges": {"H238": -0.23, "H239": -0.23, "Si98": 0.63, "Hf141": 1.45, "Hf138": 1.48}}}, "ends_in_HSE06": {"start": [{"atom": "H238", "bonds_angstrom": {"H239": 0.754}}, {"atom": "H239", "bonds_angstrom": {"H238": 0.754}}, {"atom": "Si98", "bonds_angstrom": {"O105": 1.765, "Si90": 2.427, "Si89": 2.435, "Hf141": 3.114}, "bond_angles_degrees": [100.2, 105.6, 108.9, 111.6, 112.6, 117.1]}, {"atom": "Hf141", "bonds_angstrom": {"O227": 1.954, "O189": 2.008, "O164": 2.101, "O145": 2.15, "O108": 2.178, "Si98": 3.114}}, {"atom": "Hf138", "bonds_angstrom": {"O177": 2.038, "O144": 2.042, "O200": 2.061, "O226": 2.189, "O214": 2.211, "O189": 2.318, "O105": 2.498}}], "end": [{"atom": "H238", "bonds_angstrom": {"Si98": 1.629, "Hf141": 2.096, "Hf138": 2.194}, "bond_angles_degrees": [112.8, 116.2, 127.6]}, {"atom": "H239", "bonds_angstrom": {"Si98": 1.672, "Hf141": 2.125}, "bond_angles_degrees": [112.8]}, {"atom": "Si98", "bonds_angstrom": {"H238": 1.629, "H239": 1.672, "O105": 1.752, "Si90": 2.395, "Si89": 2.406}}, {"atom": "Hf141", "bonds_angstrom": {"O227": 1.969, "O164": 2.074, "O189": 2.08, "H238": 2.096, "H239": 2.125, "O145": 2.173, "O108": 2.178}}, {"atom": "Hf138", "bonds_angstrom": {"O144": 2.034, "O200": 2.045, "O177": 2.051, "O226": 2.188, "H238": 2.194, "O214": 2.222, "O189": 2.326, "O105": 2.708}}]}, "near_atoms_in_HSE06_angstrom": {"start": {"H239": [0.32, -0.82, -0.97], "H238": [-0.28, -1.11, -0.62], "Hf141": [-1.63, 0.96, 1.21], "O164": [-0.95, -1.02, 1.4], "Hf224": [1.08, -1.32, 1.5], "O226": [1.72, 0.64, 1.67], "Si98": [0.08, 2.28, -1.04], "O112": [2.47, -1.51, -0.2], "O108": [-2.9, -0.09, -0.22], "Si90": [1.26, 0.8, -2.55], "O189": [-0.5, 1.6, 2.74], "Si101": [2.94, -0.53, -1.45], "H111": [-0.54, -3.41, -0.16], "Hf138": [1.37, 2.78, 2.02], "Si97": [-3.2, -0.82, -1.67], "O105": [1.3, 3.38, -0.4], "Si91": [-1.56, -2.04, -2.81], "O145": [-2.99, -0.04, 2.53], "O227": [-2.92, 2.39, 1.54], "Si82": [-0.11, -0.57, -3.98], "Si100": [-0.71, -3.84, -1.57], "Hf168": [-1.75, -1.74, 3.28], "Hf166": [3.63, 0.46, 2.58], "Hf236": [-4.28, -1.12, 1.1], "O177": [3.39, 2.56, 1.89], "O144": [-0.1, 4.17, 2.29], "Si89": [-1.32, 3.49, -2.62], "O200": [1.42, 2.44, 4.06], "Hf171": [-0.94, 3.39, 4.07], "Si103": [2.39, 4.57, -0.99], "Hf185": [-4.29, 1.55, 3.18], "O214": [2.22, 4.62, 2.9], "Hf163": [4.23, 4.51, 2.28], "Hf136": [2.4, 4.09, 5.05]}, "top, those over 0.1 Å from the start": {"H239": [0.0, 0.0, 0.0], "H238": [-0.05, 0.91, -0.23], "Hf141": [-1.61, 0.81, 1.23], "O164": [-1.05, -1.24, 1.47], "Si98": [0.12, 2.47, -1.21], "O105": [1.3, 3.48, -0.5], "Hf168": [-1.76, -1.84, 3.33], "Hf166": [3.65, 0.36, 2.58], "Si89": [-1.36, 3.6, -2.7]}, "end, those over 0.1 Å from the start": {"H239": [-1.1, 1.19, -0.92], "H238": [-0.11, 2.24, 0.47], "O164": [-0.91, -1.02, 1.27], "Si98": [0.1, 2.33, -1.14], "O108": [-3.01, -0.12, -0.16], "O105": [1.34, 3.44, -0.57]}}, "other_routes_in_r²SCAN": ["It came to the given one's energies again."], "run_times": ["r²SCAN relaxation in our DFT code (237 atoms): 120 s on 16 vCPUs (AMD EPYC).", "r²SCAN single point with a search for lower states in our DFT code, 5 runs (236 to 238 atoms): 243 to 600 s each on 16 vCPUs (AMD EPYC, AMD EPYC 9755, Intel Xeon).", "sketches of the reaction's routes from a model of springs: 4 s on 2 vCPUs (AMD EPYC).", "searches for saddles and their ends with a learned potential, and not DFT (238 atoms): 33 s on one shared H100.", "r²SCAN single point in our DFT code, 5 runs (238 atoms): 87 to 178 s each on 16 vCPUs (Intel Xeon, Intel Xeon 6975P-C, Intel Xeon Platinum 8259CL).", "r²SCAN relaxation of a reaction's end in our DFT code, 10 runs (236 to 238 atoms): 153 to 627 s each on 16 vCPUs (AMD EPYC, Intel Xeon, Intel Xeon 6975P-C).", "search of the reaction's routes with the learned potential PET-MAD (238 atoms): 489 s on 16 vCPUs (AMD EPYC).", "r²SCAN relaxation of a reaction's end in our DFT code (238 atoms): 13 s on one H100.", "r²SCAN elastic band in our DFT code, 2 runs (238 atoms): 1,694 to 4,488 s each on 16 vCPUs (AMD EPYC, Intel Xeon).", "HSE06 relaxation in our DFT code (237 atoms): 712 s on 16 vCPUs (AMD EPYC).", "HSE06 single point with a search for lower states in our DFT code, 5 runs (236 to 238 atoms): 1,194 to 2,270 s each on 32 vCPUs (AMD EPYC, Intel Xeon).", "HSE06 relaxation of a reaction's end in our DFT code, 3 runs (236 to 238 atoms): 878 to 1,577 s each on 16 vCPUs (AMD EPYC, AMD EPYC 9755, Intel Xeon).", "HSE06 elastic band in our DFT code (238 atoms): 161 s on one H100.", "HISS single point with a search for lower states in our DFT code, 5 runs (236 to 238 atoms): 1,365 to 1,691 s each on 32 vCPUs (AMD EPYC).", "RPBE single point with a search for lower states in our DFT code, 5 runs (236 to 238 atoms): 180 to 238 s each on 16 vCPUs (AMD EPYC, Intel Xeon).", "r²SCAN+rVV10 single point with a search for lower states in our DFT code, 5 runs (236 to 238 atoms): 127 to 541 s each on 16 vCPUs (AMD EPYC, Intel Xeon, Intel Xeon Platinum 8259CL, Intel Xeon Platinum 8375C).", "r²SCAN displacements of hydrogen in our DFT code, 3 runs (238 atoms): 345 to 1,196 s each on 16 vCPUs (AMD EPYC, AMD EPYC 9755, Intel Xeon)."]}